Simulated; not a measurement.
{"formula": "SrHg3", "space_group": "P6_3/mmc", "property": "Bader charges", "method": {"name": "r²SCAN, with Bader's analysis of the density", "program": "our DFT code", "known_error": "In our tests on over 100 crystals, our DFT code's and VASP's mean charges of an element differed by 0.01 e in the median, and by about 0.3 e at most, in perchlorates, where our DFT code's match a calculation with all the electrons."}, "notes": ["A Bader charge is not an oxidation state: in a salt it's usually smaller, and in an alloy it also counts how the atoms share the space.", "Our own script averages the atoms' charges, and gives any maximum of the density on a bond between two like atoms of a non-metal or metalloid to those atoms.", "Electrons between the atoms, as in an electride, count as an atom's unless the density has a maximum there.", "The values leave out spin–orbit coupling."], "structure": {"cell": {"a": 7.013, "c": 5.124}, "sites": [["Sr", "2c", "1/3", "2/3", 0.25], ["Hg", "6h", 0.8453, 0.6906, 0.25]], "relaxed_in": "r²SCAN", "starting_structure": "a calculated one from the Materials Project"}, "values": {"mean_charges_e": {"Sr": 1.43, "Hg": -0.48}, "mean_basin_volumes_Å3": {"Sr": 19.7, "Hg": 29.8}}, "ground_state": {"method": "r²SCAN", "program": "our DFT code", "energy_above_hull_meV_per_atom": 0, "magnetic_order": "none"}, "run_times": {"this_property": ["Our DFT code, r²SCAN single point with Bader charges (8 atoms, 490 k-points): 20 s on 4 vCPUs (AMD EPYC)."]}}